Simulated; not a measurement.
{"formula": "Sc6VO12", "space_group": "R-3", "property": "surface energy and work function", "of": {"face": "(2 1 -3 4)", "termination": "ScO3, with Sc4VO6 at 0.30 Å beneath it as cut"}, "method": {"name": "r²SCAN on a slab", "program": "dft", "known_error": "In our r²SCAN tests on four faces of Fe and Ni, work functions were 0.25 to 1.0 eV too low, and Fe's mean surface energy matched measurement; other magnets' are untested."}, "notes": ["The slab was started in the crystal's magnetic order, and no other was tried at the face.", "The surface stress is rough: in our test on one face of a metal, it went from 0.8 to 1.9 N/m with the mesh and the thickness.", "The cut breaks 18.5 Sc–O (2.03 to 2.54 Å) and 1.7 V–O (1.88 Å) bonds per nm², for the two new faces together.", "The slab is bare and stoichiometric. A learned potential (PET-OMat) chose its cut and starting positions, from which r²SCAN relaxed it, with its middle held. A reconstruction may have been missed, and no other thickness was tried.", "The remaining notes are on the crystal's structure and ground state.", "r²SCAN can give a metal moments that are too large, or that the real one lacks, and can choose the wrong order."], "caution": "The crystal's structure or ground state is in some doubt; see the notes after the results.", "values": {"surface_energy_J_per_m2": 1.04, "work_function_eV": 5.96, "tensile_surface_stress_averaged_over_directions_N_per_m": 1.2, "outer_atoms_move_out_from_slab_middle_A": {"O": {"least": -0.02, "greatest": 0.22}, "Sc": -0.22}}, "structure": {"cell": {"a": 9.141, "c": 8.687}, "sites": [["Sc", "18f", 0.04, 0.2554, 0.6435], ["V", "3a", 0, 0, 0], ["O", "18f", 0.0281, 0.2186, 0.3966], ["O", "18f", 0.0325, 0.1872, 0.8836]], "relaxed_in": "r²SCAN", "starting_structure": "a calculated one from the Alexandria database", "slab": {"atoms": 114, "thickness_A": 10.5, "surface_cell": {"a": 6.02, "b": 19.89, "gamma": 95.3}}}, "ground_state": {"method": "r²SCAN", "program": "dft", "energy_above_hull_meV_per_atom": 100, "magnetic_order": "ferromagnetic"}, "notes_on_the_results": {"notes": ["The remaining notes are on the crystal's structure and ground state.", "The ground state's Fermi level lies about 0.2 eV below a gap of about 2.1 eV, with 1 hole between them for every 19 atoms. The crystal's carriers and moments are those of holes in its anions' p bands. A functional without exact exchange spreads such holes too far, and so can a hybrid on the same symmetric structure. A real crystal would probably trap them, on single anions or in bonds between two, and not be a magnetic metal."]}, "run_times": {"this_property": ["The learned potential PET-OMat, first guess at the structure, which DFT may not use (19 atoms): 10 s on 4 vCPUs (Intel Xeon).", "The learned potential PET-OMat, screening and relaxations of candidate slabs, 6 runs: from 9 s (at most 96 atoms) to 8.8 min (at most 96 atoms, 12 faces) on 16 vCPUs (AMD EPYC), summing to 18 min.", "r²SCAN relaxation in a fixed cell (76 atoms, 16 k-points, spin-polarised, cell with vacuum, 11 steps): 4.6 min on 16 vCPUs (AMD EPYC).", "r²SCAN single point (76 atoms, 36 k-points, spin-polarised, cell with vacuum): 4 s on one H100 GPU.", "r²SCAN single point (19 atoms, 828 k-points, spin-polarised): 94 s on 16 vCPUs (AMD EPYC).", "r²SCAN relaxation in a fixed cell, 2 runs (114 atoms, spin-polarised, cell with vacuum): 9.9 min (12 k-points, 11 steps) and 13 min (15 k-points, 18 steps) on 16 vCPUs (AMD EPYC).", "r²SCAN single point, 4 runs (spin-polarised): from 99 s (19 atoms, 999 k-points) to 6.4 min (114 atoms, 27 k-points, cell with vacuum) on 16 vCPUs (AMD EPYC), summing to 17 min.", "r²SCAN single point with band energies (114 atoms, 28 k-points, bands at 17 k-points, spin-polarised, cell with vacuum): 7.0 min on 16 vCPUs (AMD EPYC).", "Together these used 19 vCPU-hours and 4 s of an H100.", "These runs were for 3 cuts of its faces together."]}}